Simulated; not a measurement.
{"formula": "Zr2NiP", "space_group": "P2_1/m", "property": "surface energy and work function", "of": {"face": "(0 0 1)", "termination": "Zr, with P at 0.95 Å beneath it as cut"}, "method": {"name": "r²SCAN on a slab", "program": "dft", "known_error": "In our r²SCAN tests, work functions were 0.2 eV too low on average and up to 0.7 (37 faces of 16 crystals), and five elements' mean surface energies within 21% of measurement; compounds' are untested."}, "notes": ["The slab has no spin, so any moment that Ni would take up at the face is left out.", "The surface stress is rough: in our test on one face of a metal, it went from 0.8 to 1.9 N/m with the mesh and the thickness.", "The slab is bare and stoichiometric. A learned potential (PET-OMat) chose its cut and starting positions, from which r²SCAN relaxed it. A reconstruction may have been missed, and no other thickness was tried."], "structure": {"cell": {"a": 5.246, "b": 3.629, "c": 7.472, "beta": 110.1}, "sites": [["Zr", "2e", 0.2152, 0.25, 0.4245], ["Zr", "2e", 0.7203, 0.25, 0.9309], ["Ni", "2e", 0.1487, 0.25, 0.7914], ["P", "2e", 0.6436, 0.25, 0.2889]], "relaxed_in": "r²SCAN", "starting_structure": "a calculated one from the Materials Project", "slab": {"atoms": 16, "thickness_A": 14.0, "surface_cell": {"a": 3.63, "b": 5.25, "gamma": 90.0}}}, "values": {"surface_energy_J_per_m2": 2.28, "work_function_eV": 2.72, "tensile_surface_stress_averaged_over_directions_N_per_m": -1.0, "outer_atoms_move_out_from_slab_middle_A": {"Zr": -0.37}}, "ground_state": {"method": "r²SCAN", "program": "dft", "energy_above_hull_meV_per_atom": 0, "magnetic_order": "none"}, "notes_on_the_results": {"notes": ["The cut breaks 21.0 Zr–P (2.71 Å), 21.0 Zr–Zr (3.34 to 3.38 Å) and 10.5 Zr–Ni (2.88 Å) bonds per nm², for the two new faces together."]}, "run_times": {"this_property": ["The learned potential PET-OMat, first guess at the structure, which DFT may not use (8 atoms): 9 s on 4 vCPUs (AMD EPYC).", "The learned potential PET-OMat, screening and relaxations of candidate slabs, 3 runs (at most 112 atoms): from 24 s (1 face) to 90 s (13 faces) on 16 vCPUs (Intel Xeon), summing to 2.7 min.", "r²SCAN relaxation in a fixed cell, 4 runs (cell with vacuum): from 21 s (16 atoms, 70 k-points, 6 steps) to 34 s (24 atoms, 50 k-points, 6 steps) on 16 vCPUs (AMD EPYC), summing to 2.0 min.", "r²SCAN single point, 7 runs: from 19 s (8 atoms, 1,680 k-points) to 65 s (24 atoms, 120 k-points, cell with vacuum) on 16 vCPUs, summing to 3.5 min.", "Together these used 2.2 vCPU-hours.", "These runs were for 4 cuts of its faces together."]}}